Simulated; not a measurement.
{"formula": "Sc4In3Al", "space_group": "P4/mmm", "property": "plasma frequency and Fermi velocity", "method": {"name": "r²SCAN", "program": "The DFT code and BoltzTraP2 26.3.1", "known_error": "In our tests on 28 metals, its plasma frequencies missed the measured ones by 13% in the median and were mostly too high, most of all in the magnets Fe and FeSn, at 1.7 and 2.6 times the measured."}, "notes": ["BoltzTraP2 interpolated the bands from 330 irreducible k-points. The sums over the Fermi surface are at 300 K, without spin–orbit coupling. The plasma frequency is Drude's, unscreened. All electrons are taken to have one mean free path λ, which isn't calculated. Correlations that make electrons heavier are left out.", "These are the figures of the magnetic order that is given, and can change much with that order.", "The remaining notes are on the crystal's structure and ground state.", "r²SCAN can give a metal moments that are too large, or that the real one lacks, and can choose the wrong order."], "caution": "The crystal's structure or ground state is in some doubt; see the notes after the results.", "structure": {"cell": {"a": 3.157, "c": 17.278}, "sites": [["Sc", "2g", 0, 0, 0.128], ["Sc", "2g", 0, 0, 0.3845], ["In", "1c", 0.5, 0.5, 0], ["In", "2h", 0.5, 0.5, 0.2551], ["Al", "1d", 0.5, 0.5, 0.5]], "relaxed_in": "r²SCAN", "starting_structure": "a calculated one from the Alexandria database"}, "values": {"plasma_frequency_eV": 3.48, "rms_fermi_velocity_1e5_m_per_s": 4.24, "resistivity_times_mean_free_path_1e-16_ohm_m2": 18.7, "lowest_plasma_frequency_eV": 3.13, "highest_plasma_frequency_eV": 3.64, "resistivity_times_mean_free_path_along_best_axis_1e-16_ohm_m2": 17.1, "resistivity_times_mean_free_path_along_worst_axis_1e-16_ohm_m2": 23.1}, "ground_state": {"method": "r²SCAN", "program": "dft", "energy_above_hull_meV_per_atom": 6, "magnetic_order": "antiferromagnetic", "kind_of_order_is_decided_in_this_method": false}, "notes_on_the_results": {"notes": ["The plasma frequency is 3.64 eV in the ab plane and 3.13 along c, with a root mean square of 3.48. On their own k-mesh, these sums have 0.55 states per eV and atom at the Fermi level.", "The resistivity times λ is 17.1 × 10⁻¹⁶ Ω m² in the ab plane and 23.1 along c, with a harmonic mean of 18.7.", "The remaining notes are on the crystal's structure and ground state.", "The magnetic order is undecided, since the lowest states are too close to rank with confidence."]}, "run_times": {"this_property": ["r²SCAN single point with band energies, 5 runs (8 atoms, 484 k-points, spin-polarised): from 20 s (bands at 63 k-points) to 32 s (bands at 320 k-points) on 16 vCPUs (AMD EPYC), summing to 2.2 min.", "BoltzTraP2, band interpolation and Boltzmann transport, 3 runs (8 atoms): from 7 s (14 bands, 63 irreducible k-points) to 10 s (14 bands, 330 irreducible k-points) on 4 vCPUs (AMD EPYC), summing to 27 s.", "Together these used 37 vCPU-minutes."]}}